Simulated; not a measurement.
{"material": "amorphous SiO₂/largely crystalline HfO₂ with an oxide layer of 75% Ga and 25% Be", "family": "dipole layers between amorphous silica and largely crystalline hafnia", "design": {"dopant": "Be", "codopant": "Ga", "share": 75}, "added_cations_1e14_per_cm2": {"Be": 1.81, "Ga": 5.44}, "method": "Learned potentials made this structure. NEP89 quenched the two films, and PET-MAD relaxed them, and then, with every mass set to 25 u, melted the middle of the stack at 5000 K, held it at 3200 K for 4.5 ps, cooled it to 1400 K in 9 ps and then to 100 K, and relaxed it. r²SCAN at 500 eV (PAW, Γ point, dipole correction) then relaxed it for up to 12 steps, towards 0.12 eV/Å. Atoms tagged 0 stayed where the potentials put them, and those tagged 2 moved as one body. The undoped stacks' and crystalline oxides' values were calculated beforehand in the DFT code, with the same PAW files. A threshold shift is the vacuum step of a blank, which is the same stack with a layer of HfO₂, less this stack's.", "check_against_measurements": "This method missed its check: for six elements, differences between mean shifts were 0.32 V off, where 0.25 was allowed and predicting no change gives 0.44. That supports a large change's direction, and not its size. The other quantities are unchecked. No measured shift was compared for Be. No measured shift was compared for Ga.", "limits": "There is no silicon channel, gate metal or fixed charge, and the layer was put at the interface by hand. The potentials have no explicit long-range electrostatics. PET-MAD's energies favour large dipoles more than r²SCAN's do, so it probably exaggerates differences between layers. The slab's free faces can set its gap. The melt's height is fixed by an assumed volume for each oxide, which the added thickness mostly repeats.", "note": "This is one small glass. Its step scatters from glass to glass by 0.6 to 1.2 V, depending on the layer, so only the mean of many is a prediction. A state's shares are as the DFT code divides it among the atoms, and another division would give other shares.", "zero_of_the_shifts": "The blank only adds HfO₂ to HfO₂, which should shift nothing, yet its vacuum step lies 0.26 ± 0.05 V from that of the stack with no layer, for an unknown cause. So the zero of these shifts is unsure by about that much, and those from the blank were mostly more negative than the measured ones.", "threshold_shift_of_all_cells_V": {"mean": 0.163, "standard_error": 0.08, "cells": 128, "mean_from_the_stack_with_no_layer": 0.428}, "r2SCAN": {"vacuum_step_hafnia_less_silica_eV": -4.137, "slab_gap_eV": 2.334, "highest_filled_state_shares": {"O": 0.96, "Si": 0.03, "Hf": 0.0, "Ga": 0.01, "Be": 0.0}, "lowest_empty_state_shares": {"O": 0.43, "Si": 0.0, "Hf": 0.57, "Ga": 0.0, "Be": 0.0}, "threshold_shift_V": 2.213, "largest_force_left_eV_per_angstrom": 1.24, "dopants": {"Be": {"effective_coordination_number": 3.16, "oxygen_bond_angstrom": 1.594, "share_of_its_oxygens_on_Si": 0.57, "share_of_its_oxygens_on_Hf": 0.57}, "Ga": {"effective_coordination_number": 3.89, "oxygen_bond_angstrom": 1.845, "share_of_its_oxygens_on_Si": 0.55, "share_of_its_oxygens_on_Hf": 0.45}}, "Si_O_Si_bridges": 38, "oxygens_on_one_Si": 20, "O_O_bonds": 0}, "structure_from_the_learned_potentials": {"cell_angstrom": [10.5, 10.5, 28.0], "elements": "O O O O O Si O Si O O O O Si O Si O Si O Si O O O O Si O Si Si Si O Si O O O Si O Si Si O Si Si O O Si O O Si O Si O O O O O O O Si Si O O O O Si O O O O O O Si O O Si O O O O Hf O Hf Hf Hf Hf O O O O O O O Hf O O O O O O Hf O Hf Hf O O O O O O Hf O O O O Hf O Hf O O O Hf O Hf O O O O Hf O O O O O Hf Hf Hf O O Hf Hf O O Hf O Hf Hf Hf Ga O O O Ga Ga O O O O O Be Be O O Ga Ga Ga O", "tags": "1110100010101001100111111110100100011111110100100011001110100000010000101121112222212122212111212212111121221121212122222211221222121111121121121111111111111111111", "positions_angstrom": [[5.21, 1.108, 10.336], [2.632, 7.807, 9.805], [7.886, 5.419, 12.555], [7.817, 4.798, 7.848], [1.503, 5.133, 10.705], [1.522, 1.25, 6.097], [5.402, 3.393, 7.591], [4.64, 0.647, 6.228], [5.061, 9.814, 14.612], [2.52, 8.545, 5.277], [3.965, 4.648, 9.644], [1.077, 5.396, 6.578], [4.754, 10.48, 9.252], [9.558, 6.74, 7.809], [8.636, 4.002, 6.692], [9.504, 1.005, 9.172], [2.984, 7.977, 11.404], [3.071, 0.876, 5.983], [10.462, 2.067, 8.451], [3.94, 9.063, 12.08], [1.49, 8.179, 11.998], [7.5, 6.639, 9.566], [2.191, 2.097, 13.472], [0.191, 4.187, 10.569], [6.222, 3.042, 11.747], [0.054, 8.784, 12.304], [3.785, 6.432, 16.45], [1.106, 8.886, 5.995], [9.484, 7.547, 12.235], [4.436, 5.568, 5.596], [0.708, 10.421, 5.534], [0.626, 2.942, 9.642], [4.964, 9.688, 5.595], [10.241, 6.297, 6.39], [1.336, 2.779, 5.492], [8.12, 5.738, 15.302], [3.1, 5.085, 10.953], [8.193, 10.178, 14.442], [2.825, 3.554, 13.546], [8.924, 0.096, 10.384], [3.573, 6.469, 11.66], [9.546, 5.034, 9.843], [2.011, 4.146, 6.124], [8.29, 9.316, 9.735], [1.316, 8.785, 7.621], [4.153, 4.334, 8.076], [7.833, 1.026, 11.183], [5.995, 3.208, 6.067], [0.04, 7.7, 5.612], [4.352, 5.691, 7.217], [6.862, 9.492, 16.8], [10.094, 10.083, 11.451], [7.597, 3.036, 5.961], [9.241, 5.176, 5.722], [3.128, 10.206, 9.186], [6.291, 1.446, 11.481], [8.018, 7.017, 12.676], [9.753, 3.099, 7.433], [6.865, 7.918, 12.069], [5.626, 4.54, 5.202], [3.855, 8.33, 7.516], [4.02, 8.399, 5.886], [4.667, 7.1, 5.15], [5.421, 1.825, 5.463], [1.115, 1.322, 7.642], [5.484, 9.098, 9.576], [2.792, 3.655, 7.477], [5.012, 0.698, 7.813], [2.661, 8.774, 8.538], [3.067, 4.83, 5.082], [4.085, 3.707, 14.531], [8.626, 5.834, 8.778], [5.006, 1.664, 16.418], [1.929, 5.506, 19.333], [2.168, 2.039, 22.917], [9.531, 4.927, 14.892], [0.564, 3.68, 18.801], [6.756, 4.973, 14.851], [7.418, 8.437, 22.49], [2.166, 5.851, 21.394], [0.417, 8.438, 22.492], [0.418, 3.187, 22.492], [7.418, 6.964, 21.102], [9.267, 8.477, 18.587], [0.417, 9.689, 20.907], [4.274, 4.885, 16.828], [0.418, 1.716, 21.102], [5.668, 7.292, 22.916], [0.418, 4.438, 20.909], [3.243, 1.257, 17.425], [9.165, 9.731, 22.863], [1.503, 4.47, 14.173], [2.109, 1.096, 15.965], [1.459, 8.37, 18.657], [9.166, 2.039, 22.915], [8.076, 1.51, 16.638], [3.918, 8.437, 22.493], [7.416, 1.714, 21.101], [3.589, 8.736, 18.989], [5.667, 5.85, 21.394], [9.288, 5.862, 19.326], [8.163, 7.193, 14.469], [5.676, 5.558, 19.318], [2.76, 3.099, 18.431], [2.167, 7.29, 22.918], [5.851, 0.575, 12.824], [5.666, 0.601, 21.391], [9.167, 7.29, 22.917], [5.584, 8.367, 19.123], [0.491, 4.922, 17.301], [3.915, 4.437, 20.911], [9.393, 8.88, 15.272], [7.417, 9.688, 20.906], [6.595, 0.641, 14.844], [3.915, 9.687, 20.908], [2.297, 0.243, 19.145], [2.165, 9.732, 22.866], [2.166, 0.602, 21.392], [0.418, 6.965, 21.103], [9.167, 0.602, 21.391], [5.667, 2.041, 22.916], [5.666, 4.482, 22.868], [10.229, 10.119, 16.674], [6.462, 3.499, 17.813], [7.417, 3.186, 22.492], [3.917, 1.715, 21.103], [8.95, 0.463, 19.252], [3.917, 6.963, 21.106], [7.415, 4.438, 20.909], [2.164, 4.482, 22.869], [7.532, 5.015, 18.664], [9.167, 5.851, 21.393], [7.243, 9.291, 18.789], [10.469, 2.075, 14.78], [6.152, 0.595, 19.16], [7.563, 1.903, 18.477], [3.772, 4.863, 18.819], [9.167, 4.48, 22.865], [3.606, 6.886, 18.042], [5.529, 3.522, 15.811], [5.668, 9.732, 22.865], [0.098, 6.951, 18.218], [0.28, 10.119, 18.661], [3.917, 3.186, 22.493], [10.383, 3.607, 13.719], [6.784, 2.6, 14.42], [3.337, 3.972, 12.097], [3.924, 9.726, 17.334], [0.815, 5.651, 15.548], [5.198, 8.938, 16.176], [10.116, 3.612, 11.986], [5.018, 7.203, 15.827], [10.348, 7.216, 16.239], [0.164, 9.167, 13.901], [8.918, 3.387, 18.855], [1.486, 1.536, 14.647], [4.851, 9.808, 13.003], [0.382, 1.818, 17.967], [2.41, 6.53, 15.689], [6.934, 8.225, 10.191], [6.887, 4.01, 13.062], [9.904, 1.456, 16.384], [7.952, 5.891, 16.914]]}, "structure_after_r2SCAN": {"cell_angstrom": [10.5, 10.5, 28.0], "elements": "O O O O O Si O Si O O O O Si O Si O Si O Si O O O O Si O Si Si Si O Si O O O Si O Si Si O Si Si O O Si O O Si O Si O O O O O O O Si Si O O O O Si O O O O O O Si O O Si O O O O Hf O Hf Hf Hf Hf O O O O O O O Hf O O O O O O Hf O Hf Hf O O O O O O Hf O O O O Hf O Hf O O O Hf O Hf O O O O Hf O O O O O Hf Hf Hf O O Hf Hf O O Hf O Hf Hf Hf Ga O O O Ga Ga O O O O O Be Be O O Ga Ga Ga O", "tags": "1110100010101001100111111110100100011111110100100011001110100000010000101121112222212122212111212212111121221121212122222211221222121111121121121111111111111111111", "positions_angstrom": [[5.161, 1.141, 10.334], [2.641, 7.746, 9.772], [7.975, 5.53, 12.429], [7.817, 4.798, 7.848], [1.416, 5.04, 10.828], [1.522, 1.25, 6.097], [5.402, 3.393, 7.591], [4.64, 0.647, 6.228], [5.049, 9.656, 14.445], [2.52, 8.545, 5.277], [3.908, 4.614, 9.654], [1.077, 5.396, 6.578], [4.751, 10.496, 9.241], [9.558, 6.74, 7.809], [8.636, 4.002, 6.692], [9.447, 0.992, 9.064], [2.984, 7.846, 11.36], [3.071, 0.876, 5.983], [10.462, 2.067, 8.451], [3.948, 8.931, 12.003], [1.48, 8.068, 11.976], [7.484, 6.619, 9.567], [1.956, 1.714, 13.185], [0.102, 4.126, 10.578], [6.334, 2.985, 11.721], [0.253, 9.062, 12.275], [3.684, 6.191, 16.211], [1.106, 8.886, 5.995], [9.551, 7.925, 12.75], [4.436, 5.568, 5.596], [0.708, 10.421, 5.534], [0.597, 2.882, 9.689], [4.964, 9.688, 5.595], [10.241, 6.297, 6.39], [1.336, 2.779, 5.492], [8.035, 5.564, 15.17], [3.027, 4.946, 10.976], [8.234, 9.898, 14.398], [2.652, 3.128, 13.394], [8.967, 0.071, 10.282], [3.502, 6.331, 11.692], [9.533, 5.035, 9.844], [2.011, 4.146, 6.124], [8.453, 9.196, 9.75], [1.316, 8.785, 7.621], [4.153, 4.334, 8.076], [7.826, 0.918, 11.081], [5.995, 3.208, 6.067], [0.04, 7.7, 5.612], [4.352, 5.691, 7.217], [6.646, 9.374, 16.672], [10.226, 10.217, 11.318], [7.597, 3.036, 5.961], [9.241, 5.176, 5.722], [3.134, 10.178, 9.225], [6.318, 1.388, 11.419], [8.043, 7.107, 12.726], [9.753, 3.099, 7.433], [6.978, 8.036, 12.046], [5.626, 4.54, 5.202], [3.855, 8.33, 7.516], [4.02, 8.399, 5.886], [4.667, 7.1, 5.15], [5.421, 1.825, 5.463], [1.115, 1.322, 7.642], [5.567, 9.167, 9.579], [2.792, 3.655, 7.477], [5.012, 0.698, 7.813], [2.661, 8.774, 8.538], [3.067, 4.83, 5.082], [3.879, 3.198, 14.43], [8.626, 5.834, 8.778], [4.881, 1.435, 16.32], [1.751, 5.24, 19.137], [1.978, 1.751, 22.712], [9.407, 4.7, 14.745], [0.366, 3.436, 18.601], [6.679, 4.814, 14.637], [7.228, 8.148, 22.285], [1.977, 5.562, 21.19], [0.228, 8.15, 22.288], [0.228, 2.898, 22.287], [7.228, 6.675, 20.897], [9.077, 8.189, 18.4], [0.227, 9.4, 20.703], [4.2, 4.664, 16.606], [0.229, 1.427, 20.897], [5.479, 7.004, 22.711], [0.228, 4.15, 20.704], [3.037, 1.014, 17.124], [8.976, 9.442, 22.658], [1.378, 4.068, 14.081], [1.922, 0.773, 15.666], [1.269, 8.082, 18.47], [8.977, 1.751, 22.711], [7.996, 1.194, 16.468], [3.729, 8.148, 22.288], [7.227, 1.426, 20.897], [3.386, 8.479, 18.751], [5.477, 5.562, 21.189], [9.158, 5.535, 19.135], [8.079, 7.076, 14.466], [5.495, 5.252, 19.12], [2.591, 2.853, 18.178], [1.978, 7.002, 22.713], [5.906, 0.458, 12.73], [5.477, 0.313, 21.186], [8.978, 7.002, 22.712], [5.387, 8.089, 18.91], [0.328, 4.656, 17.088], [3.726, 4.148, 20.706], [9.631, 8.659, 14.879], [7.227, 9.399, 20.701], [6.65, 0.424, 14.748], [3.726, 9.398, 20.704], [2.113, -0.028, 18.941], [1.975, 9.443, 22.661], [1.977, 0.313, 21.188], [0.228, 6.676, 20.898], [8.978, 0.314, 21.186], [5.478, 1.752, 22.712], [5.477, 4.194, 22.663], [10.162, 9.81, 16.503], [6.37, 3.242, 17.567], [7.228, 2.898, 22.288], [3.728, 1.426, 20.898], [8.771, 0.181, 19.062], [3.727, 6.675, 20.901], [7.226, 4.149, 20.704], [1.975, 4.193, 22.664], [7.368, 4.721, 18.471], [8.978, 5.563, 21.188], [7.051, 9.004, 18.581], [10.248, 1.681, 14.531], [5.962, 0.33, 19.012], [7.38, 1.608, 18.254], [3.587, 4.6, 18.573], [8.977, 4.192, 22.66], [3.402, 6.626, 17.796], [5.412, 3.242, 15.578], [5.478, 9.444, 22.66], [-0.108, 6.693, 17.989], [0.112, 9.848, 18.469], [3.728, 2.898, 22.288], [10.266, 3.253, 13.624], [6.806, 2.4, 14.366], [3.244, 3.745, 12.043], [3.727, 9.482, 17.119], [0.732, 5.356, 15.348], [5.04, 8.754, 15.977], [9.882, 3.533, 11.929], [4.916, 7.011, 15.649], [10.339, 7.005, 16.0], [0.498, 9.709, 13.794], [8.734, 3.084, 18.693], [1.214, 0.831, 14.216], [4.902, 9.688, 12.856], [0.227, 1.562, 17.788], [2.342, 6.216, 15.386], [6.99, 8.233, 10.128], [7.069, 4.012, 12.924], [9.831, 1.149, 16.187], [7.876, 5.675, 16.782]]}, "run_times": ["melt and quench of 2 cells with the learned potential PET-MAD, 64 runs (163 atoms): 2,956 to 6,486 s each on 4 vCPUs (AMD EPYC).", "r²SCAN relaxation, 128 runs (163 atoms): 114 to 1,093 s each on 16 vCPUs (AMD EPYC, Intel Xeon).", "HSE06 single point, 4 runs (163 atoms): 380 to 1,127 s each on 16 vCPUs (AMD EPYC, Intel Xeon)."]}